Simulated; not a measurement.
{"formula": "Ni2VS4", "space_group": "Imma", "property": "relaxed structure and formation energy", "method": {"name": "r²SCAN", "program": "dft", "known_error": "On magnetic metals in our tests, it missed measured formation enthalpies by 0.08 eV per atom and volumes by 2% on average. Its competing phases and elements may have used any of our builds. Put on one zero, their energies agreed within 0.13 meV per atom in nine of ten, but about one magnetic run in fifty ended in another state."}, "notes": ["A learned potential took the relaxation's first steps, and DFT finished it. No distortion of lower symmetry was looked for, except any that an order of spins or orbitals brings, so the crystal may be unstable against one.", "The hull is built from a list of measured and predicted phases of these elements, in the same method. Most of those were relaxed by a learned potential and then loosely by DFT, which in a few left the potential's cell as it was.", "In our tests the cohesive energies of 22 transition metals missed by 0.4 eV per atom on average, and a compound carries its elements' errors in proportion.", "The states at the Fermi level are averaged over about 0.1 eV.", "A label such as Ni1 counts that element's sites, in the structure's order.", "The formation energy is relative to ferromagnetic fcc Ni, bcc V and orthorhombic S₈.", "Our list of phases has no other structure of this formula, so none was compared.", "Without a U, r²SCAN can turn an insulating sulfide or selenide with moments into a metal, as r²SCAN did GaV₄S₈ in our tests, though most such metals had no gap in HSE06 either.", "r²SCAN can give a metal moments that are too large, or that the real one lacks, and can choose the wrong order."], "structure": {"cell": {"a": 6.628, "b": 6.942, "c": 9.7}, "sites": [["Ni", "4a", 0, 0, 0], ["Ni", "4e", 0, 0.25, 0.6278], ["V", "4c", 0.25, 0.25, 0.25], ["S", "8h", 0, 0.0068, 0.2417], ["S", "8i", 0.2371, 0.25, 0.0043]], "relaxed_in": "r²SCAN", "before_relaxation": {"source": "a calculated one from the Alexandria database", "space_group": "Imma", "cell": {"a": 6.543, "b": 6.971, "c": 9.644}, "sites": [["Ni", "4a", 0, 0, 0], ["Ni", "4e", 0, 0.25, 0.6297], ["V", "4c", 0.25, 0.25, 0.25], ["S", "8h", 0, 0.0065, 0.2419], ["S", "8i", 0.2368, 0.25, 0.0045]]}}, "values": {"formation_energy_eV_per_atom": -0.738, "energy_above_hull_meV_per_atom": 19, "cohesive_energy_eV_per_atom": 4.42, "band_gap_eV": 0.0, "states_at_fermi_level_per_eV_per_atom": 0.3, "unenhanced_sommerfeld_coefficient_mJ_per_K2_per_mol_of_atoms": 0.72, "density_g_per_cm3": 4.41, "volume_Å3_per_atom": 15.94, "magnetic_order": "ferrimagnetic", "kind_of_order_is_decided_in_this_method": true, "net_moment_μB_per_formula_unit": 1.15, "dimensions_of_bonding": 3, "is_polar": false, "nearest_neighbours_Å": {"Ni–S": 2.16, "V–S": 2.37}, "neighbours": {"Ni1": "6 S (4 at 2.34 and 2 at 2.35 Å) [NiS₆ octahedron, angles 84 to 96°]", "Ni2": "4 S (2 at 2.16 and 2 at 2.19 Å) [NiS₄ tetrahedron]", "V": "6 S (4 at 2.37 and 2 at 2.38 Å) [VS₆ octahedron, angles 87 to 93°]", "S1": "2 Ni at 2.19 and 2.35 Å and 2 V at 2.37 Å", "S2": "3 Ni (1 at 2.16 and 2 at 2.34 Å) and 1 V at 2.38 Å"}, "shortest_distances_of_other_pairs_Å": {"V–V": 3.31, "Ni–V": 3.41, "Ni–Ni": 3.47}, "lowest_mixture_of_other_formulas": [{"formula": "Ni3S4", "space_group": "Fd-3m", "share_of_atoms": 0.667, "formation_energy_eV_per_atom": -0.484, "structure_is_from": "the Materials Project"}, {"formula": "V3S4", "space_group": "C2/m", "share_of_atoms": 0.333, "formation_energy_eV_per_atom": -1.304, "structure_is_from": "the Materials Project"}], "energy_above_that_mixture_meV_per_atom": 19}, "notes_on_the_results": {"notes": ["Through its 6 S, Ni1 shares edges with 2 Ni and 4 V, and corners with 6 Ni (Ni–S–Ni 122 to 124°). Through its 4 S, Ni2 shares corners with 6 Ni (Ni–S–Ni 122 to 124°) and 6 V. Through its 6 S, V shares edges with 4 Ni and 2 V, and corners with 6 Ni."]}, "run_times": {"relaxation_and_ground_state": ["The learned potential PET-OMat, first guess at the structure, which DFT may not use (14 atoms): 7 s on 4 vCPUs (Intel Xeon).", "r²SCAN single point (14 atoms, 48 k-points, spin-polarised): 36 s on 4 vCPUs (AMD EPYC).", "r²SCAN relaxation (14 atoms, 192 k-points, spin-polarised, 6 steps): 24 s on 16 vCPUs (AMD EPYC).", "r²SCAN single point (14 atoms, 192 k-points, light settings): 12 s on 4 vCPUs (AMD EPYC).", "r²SCAN single point, 18 runs (spin-polarised): from 8 s to 62 s (both of those: 14 atoms, 192 k-points, light settings) on 16 vCPUs, summing to 6.3 min.", "r²SCAN single point with band energies (14 atoms, 384 k-points, bands at 176 k-points, spin-polarised): 39 s on 16 vCPUs (AMD EPYC).", "Together these used 2.0 vCPU-hours."]}}